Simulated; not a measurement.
{"formula": "FeSc2TiO6", "space_group": "P1", "property": "band gap", "method": {"name": "HSE06, without phonons or spin–orbit coupling", "program": "dft", "known_error": "In our tests on 44 magnetic insulators of 3d metals, HSE06 missed the measured gap, mostly an edge of absorption, by 0.7 eV on average, and was usually too wide."}, "notes": ["Whether the gap is direct is judged in the zone of the magnetic cell, which is twice as large as the crystal's primitive cell and folds its bands.", "Excitations within a partly filled d shell can absorb light far below this gap.", "The remaining notes are on the crystal's structure and ground state.", "r²SCAN+U can choose the wrong magnetic order, or give one to a crystal that really has none."], "structure": {"cell": {"a": 5.223, "b": 5.236, "c": 5.545, "alpha": 117.22, "beta": 90.99, "gamma": 119.59}, "sites": [["Fe", "1a", 0, 0, 0], ["Sc", "1a", 0.2163, 0.4323, 0.6403], ["Sc", "1a", 0.7182, 0.436, 0.14], ["Ti", "1a", 0.5098, 0.0167, 0.5169], ["O", "1a", 0.1431, 0.5616, 0.3366], ["O", "1a", 0.3226, 0.2151, 0.8153], ["O", "1a", 0.4086, 0.196, 0.3259], ["O", "1a", 0.6124, 0.9241, 0.8226], ["O", "1a", 0.7854, 0.9231, 0.3365], ["O", "1a", 0.8976, 0.4973, 0.8127]], "relaxed_in": "r²SCAN+U (U = 2.5 eV on Fe and 1.4 eV on Ti)", "starting_structure": "a calculated one from the Alexandria database"}, "values": {"band_gap_eV": 2.63, "gap_type": "direct", "least_direct_gap_eV": 2.63, "sizes_of_the_largest_moments_within_atomic_spheres_μB": {"Fe": 3.39}}, "ground_state": {"method": "r²SCAN+U", "program": "dft", "energy_above_hull_meV_per_atom": 24, "band_gap_eV": 2.05, "magnetic_order": "antiferromagnetic"}, "run_times": {"this_property": ["HSE06 single point with band energies (20 atoms, 32 k-points, bands at 1 k-point, spin-polarised): 48 s on 16 vCPUs (AMD EPYC)."]}}